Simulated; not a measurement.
{"capacitor": "A film of tetragonal (P4mm) KNbO₃ (001), 16 cation planes thick, ending in NbO₂ below and KO above, at the polar bulk's lattice, between Pd(001) electrodes", "model": "It's a periodic stack at 0 K, which starts as one domain with abrupt, coherent interfaces, though the search may move their outermost anions. One slab of the electrode joins the film's top to the next image's bottom, which shorts the capacitor. The cell's area is 15.8 Å², each plane has 1 of the film's cations, and the electrodes are strained onto it. All but three planes at each face of the film move sideways as one, so in its middle the octahedra can't tilt, nor the film polarise in its plane. Each electrode is centred on the fourfold axis of a simple perovskite's cell, and the stack is held to whatever symmetry it has.", "method": "Plane-wave PAW DFT in VASP 6.6.1 at 520 eV, with 9 irreducible k-points, Gaussian smearing of 0.15 eV and no spin. For each face the learned potential PET-MAD proposed structures, from the registries that keep a simple perovskite's fourfold axis, at one orientation of the electrode. Where it found several low ones, they were ranked by three DFT steps each, in a film of 9 cation planes whose middle was held as in the bulk. The whole stack's atoms and its third cell vector were then relaxed in r²SCAN+rVV10, with PET-MAD proposing the steps. Every other method is a single point on that structure. A barrier is the distance from the Fermi level to the film's band edge, extrapolated to its outermost cations along the straight line of the electrostatic potential at its middle's atoms, whose slope is the field. In a polar (001) fluorite that line is fitted with a tail from each face, which falls to 31% a plane, so its field is the one that the middle would have without the faces' distortions. r²SCAN+rVV10's edges are those of a crystal that repeats the film's middle, on a Γ-centred mesh and without spin–orbit coupling. Each other method's edges are those, moved by its difference from r²SCAN+rVV10 in the bulk. r²SCAN+rVV10, PBEsol, LDA and RPBE, whose gaps are too small, are each self-consistent in the whole stack, as is TASK, whose gap is wider. The values with HSE06's edges keep r²SCAN+rVV10's potential and Fermi level in the stack. The polarisation is the Berry phase of the crystal that repeats the middle, and the displacement field adds the electrons' response to the film's field, by PBEsol's optical permittivity. A layer's offset is null where it lacks a fifth or more of the bulk's anions. A contact is a pair within 1.2 times the sum of its covalent radii, and isn't a bond where anions lie between two metals.", "known_errors": "These ideal interfaces miss our marks against measured ones, which are rough, oxidised and full of defects. Our 52 barriers with HSE06's edges are a mean of 0.6 eV (28%) off, counting three that we couldn't calculate as wholly wrong, and their changes between electrodes 0.47 eV (94%), with 71% of signs right. In GaN the Fermi level always came out too near the valence band, by up to 1.2 eV. In our own tests, HSE06 in the whole stack differed from its edges alone by a mean of 0.15 eV, and by up to 0.7 (25%). An electrode twice as thick moved two stacks' barriers by up to 0.07 eV (3%), and Quantum ESPRESSO matched VASP's PBEsol barriers to a mean of 0.01 eV (under 1%). The barriers' changes on switching also miss our mark. Eight are a mean of 0.7 eV (130%) from measured ones, which is worse than guessing no change. SrRuO₃'s screening length on BaTiO₃ is 2.1 and 3.4 times two measured ones. An electrode twice as thick moved two stacks' changes by 0.05 eV (14 and 10%). Faces of nearly the same energy can have very different barriers, and the search can miss a lower one. Between HfO₂, Hf₀.₅Zr₀.₅O₂ and ZrO₂ on one electrode, beyond the usual shift between those films, 30% of the barriers differed by over 0.25 eV (14% of their mean), and the worst by 2.5 eV, which can reverse the change on switching. So such a difference may come from the face that was found, and not from the film or electrode.", "numerical_checks": {"polarised_upwards": "The relaxation took 6 DFT points, and left a largest force of 0.029 eV/Å. A single point with spin ended with moments of up to 0.44 µB, on Pd, and an energy 0.121 eV a cell lower. A finer k-mesh moves PBEsol's barriers by up to 0.032 eV (2.0% of its gap), and the voltage across the film from 0.477 to 0.431 V (by 10%). Spin moves r²SCAN+rVV10's barriers by up to 0.053 eV (2.7% of its gap), and the voltage across the film from 0.529 to 0.552 V (by 4%).", "polarised_downwards": "The relaxation took 8 DFT points, and left a largest force of 0.020 eV/Å. A single point with spin ended with moments of up to 0.44 µB, on Pd, and an energy 0.122 eV a cell lower. A finer k-mesh moves PBEsol's barriers by up to 0.038 eV (2.5% of its gap), and the voltage across the film from 0.448 to 0.399 V (by 11%). Spin moves r²SCAN+rVV10's barriers by up to 0.049 eV (2.5% of its gap), and the voltage across the film from 0.491 to 0.516 V (by 5%)."}, "doubts": ["Some of these results are doubtful; see the notes after them."], "the_film's_bulk": {"lattice": "stress-free", "atoms_in_its_cell": 5, "that_cell's_r²SCAN+rVV10_edges_A": [3.97, 3.97, 4.063], "angles_deg": [90.0, 90.0, 90.0], "gaps_eV": {"r²SCAN+rVV10": 1.98, "PBEsol": 1.55, "LDA": 1.53, "RPBE": 1.64, "TASK": 2.44, "HSE06": 2.91}, "the_polar_phase's_r²SCAN+rVV10_polarisation_across_the_film_uC_per_cm2": 37.8, "its_PBEsol_optical_permittivity": 5.02}, "the_electrodes": {"crystal": "fcc Pd", "face": "Pd(001)", "r²SCAN+rVV10_bulk_a_b_c_A": [3.899, 3.899, 3.899], "principal_strains_to_fit_the_film_percent": [1.8, 1.8], "atomic_planes": 5, "atoms_in_its_first_plane": {"Pd": 2}}, "polarised_upwards": {"outcome": "It stays polar, with 109% of the bulk's polarisation across its middle.", "between_the_outermost_cation_planes_A": 30.35, "barriers_at_the_bottom_and_top_eV": {"HSE06's edges on r²SCAN+rVV10's line-up": {"for_electrons": [0.21, 0.74], "for_holes": [2.7, 2.17]}, "r²SCAN+rVV10": {"for_electrons": [-0.01, 0.52], "for_holes": [2.0, 1.47]}, "PBEsol": {"for_electrons": [-0.15, 0.33], "for_holes": [1.7, 1.23]}, "LDA": {"for_electrons": [-0.16, 0.31], "for_holes": [1.69, 1.22]}, "RPBE": {"for_electrons": [-0.11, 0.38], "for_holes": [1.76, 1.27]}, "TASK": {"for_electrons": [0.12, 0.7], "for_holes": [2.32, 1.75]}, "PBEsol_on_a_finer_k-mesh": {"for_electrons": [-0.12, 0.31], "for_holes": [1.67, 1.24]}, "r²SCAN+rVV10_with_spin": {"for_electrons": [-0.06, 0.49], "for_holes": [2.05, 1.5]}}, "upward_field_in_the_film_MV_per_cm": {"r²SCAN+rVV10": 1.7, "PBEsol": 1.6, "LDA": 1.6, "RPBE": 1.6, "TASK": 1.9}, "r²SCAN+rVV10_in_the_middle": {"upward_polarisation_of_its_structure_at_no_field_uC_per_cm2": 41.2, "upward_displacement_field_uC_per_cm2": 42.0, "strain_across_the_film_percent": 0.4}, "r²SCAN+rVV10_cation_planes_from_the_bottom": {"height_A": [0.0, 1.99, 4.09, 6.06, 8.17, 10.14, 12.25, 14.22, 16.33, 18.3, 20.41, 22.38, 24.49, 26.46, 28.59, 30.35], "cations'_offset_above_their_layer's_anions_A": [0.1, 0.14, 0.18, 0.13, 0.18, 0.12, 0.18, 0.13, 0.18, 0.13, 0.18, 0.13, 0.18, 0.12, 0.19, -0.07], "that_offset_in_the_bulk_A": [0.16, 0.11, 0.16, 0.11, 0.16, 0.11, 0.16, 0.11, 0.16, 0.11, 0.16, 0.11, 0.16, 0.11, 0.16, 0.11], "states_at_the_Fermi_level_per_eV_and_cation": [0.079, 0.0052, 0.006, 0.0001, 0.00036, 3.7e-06, 2.9e-05, 2.8e-07, 1.5e-05, 1.9e-07, 0.00015, 2.2e-06, 0.0018, 0.00012, 0.028, 0.019], "cations'_mean_Bader_charge_e": [2.66, 0.84, 2.84, 0.83, 2.84, 0.83, 2.84, 0.83, 2.84, 0.83, 2.84, 0.83, 2.84, 0.83, 2.81, 0.8]}, "r²SCAN+rVV10_interfaces": {"bottom": {"outermost_cations_to_the_electrode's_first_plane_A": 2.29, "that_plane's_buckling_A": 0.0, "outermost_non-metals'_heights_beyond_those_cations_A": {"O": [0.1, 0.1]}, "contacts_from_the_film_to_the_electrode": [{"pair": "O–Pd", "per_nm2": 12.7, "shortest_and_mean_A": [2.19, 2.19]}, {"pair": "Nb–Pd", "per_nm2": 25.4, "shortest_and_mean_A": [3.03, 3.03]}], "Bader_charge_of_the_electrode's_nearer_half_e_per_nm2": 0.01, "outermost_non-metals'_mean_Bader_charges_e": {"O": -1.17}, "search": "Of 4 structures relaxed on PET-MAD, no other was distinct and low enough to try in DFT."}, "top": {"outermost_cations_to_the_electrode's_first_plane_A": 2.57, "that_plane's_buckling_A": 0.38, "outermost_non-metals'_heights_beyond_those_cations_A": {"O": [0.07]}, "contacts_from_the_film_to_the_electrode": [{"pair": "O–Pd", "per_nm2": 6.3, "shortest_and_mean_A": [2.31, 2.31]}, {"pair": "K–Pd", "per_nm2": 31.7, "shortest_and_mean_A": [2.77, 3.5]}], "Bader_charge_of_the_electrode's_nearer_half_e_per_nm2": 0.25, "outermost_non-metals'_mean_Bader_charges_e": {"O": -1.12}, "search": "PET-MAD relaxed 4 structures, and DFT tried 2. In J/m² over the chosen one, as the mean of both polarities, they had 0.00, 0.31 in r²SCAN+rVV10, roughly, and 0.00, 0.26 on PET-MAD."}}, "r²SCAN+rVV10_structure": {"formula": "Nb8O24K8Pd10", "cell_A": [[3.97, 0.0, 0.0], [0.0, 3.97, 0.0], [0.0, 1.985, 42.846]], "atoms_x_y_z_A": "Pd 1.98 1.98 -4.24; Pd 0.00 0.00 -4.23; Pd 1.98 0.00 -2.29; Pd 0.00 1.98 -2.29; O 1.98 0.00 -0.10; O 0.00 1.98 -0.10; Nb 1.98 1.98 0.00; O 1.98 1.98 1.86; K 0.00 0.00 1.99; O 1.98 0.00 3.91; O 0.00 1.98 3.91; Nb 1.98 1.98 4.09; O 1.98 1.98 5.93; K 0.00 0.00 6.06; O 1.98 0.00 7.99; O 0.00 1.98 7.99; Nb 1.98 1.98 8.17; O 1.98 1.98 10.02; K 0.00 0.00 10.14; O 1.98 0.00 12.07; O 0.00 1.98 12.07; Nb 1.98 1.98 12.25; O 1.98 1.98 14.10; K 0.00 0.00 14.22; O 1.98 0.00 16.15; O 0.00 1.98 16.15; Nb 1.98 1.98 16.33; O 1.98 1.98 18.18; K 0.00 0.00 18.30; O 1.98 0.00 20.23; O 0.00 1.98 20.23; Nb 1.98 1.98 20.41; O 1.98 1.98 22.26; K 0.00 0.00 22.38; O 1.98 0.00 24.31; O 0.00 1.98 24.31; Nb 1.98 1.98 24.49; O 1.98 1.98 26.34; K 0.00 0.00 26.46; O 1.98 0.00 28.40; O 0.00 1.98 28.40; Nb 1.98 1.98 28.59; K 0.00 0.00 30.35; O 1.98 1.98 30.43; Pd 1.98 1.98 32.74; Pd 0.00 0.00 33.12; Pd 1.98 0.00 34.85; Pd 0.00 1.98 34.85; Pd 0.00 0.00 36.72; Pd 1.98 1.98 36.74"}}, "polarised_downwards": {"outcome": "Its polarisation reversed.", "between_the_outermost_cation_planes_A": 30.32, "barriers_at_the_bottom_and_top_eV": {"HSE06's edges on r²SCAN+rVV10's line-up": {"for_electrons": [0.22, 0.71], "for_holes": [2.7, 2.2]}, "r²SCAN+rVV10": {"for_electrons": [0.0, 0.49], "for_holes": [1.99, 1.5]}, "PBEsol": {"for_electrons": [-0.15, 0.3], "for_holes": [1.7, 1.25]}, "LDA": {"for_electrons": [-0.15, 0.28], "for_holes": [1.68, 1.25]}, "RPBE": {"for_electrons": [-0.1, 0.35], "for_holes": [1.75, 1.3]}, "TASK": {"for_electrons": [0.13, 0.67], "for_holes": [2.31, 1.78]}, "PBEsol_on_a_finer_k-mesh": {"for_electrons": [-0.11, 0.29], "for_holes": [1.66, 1.26]}, "r²SCAN+rVV10_with_spin": {"for_electrons": [-0.05, 0.46], "for_holes": [2.04, 1.52]}}, "upward_field_in_the_film_MV_per_cm": {"r²SCAN+rVV10": 1.6, "PBEsol": 1.5, "LDA": 1.4, "RPBE": 1.5, "TASK": 1.8}, "r²SCAN+rVV10_in_the_middle": {"upward_polarisation_of_its_structure_at_no_field_uC_per_cm2": 40.8, "upward_displacement_field_uC_per_cm2": 41.5, "strain_across_the_film_percent": 0.3}, "r²SCAN+rVV10_cation_planes_from_the_bottom": {"height_A": [0.0, 1.99, 4.08, 6.06, 8.16, 10.13, 12.24, 14.21, 16.31, 18.28, 20.39, 22.36, 24.47, 26.43, 28.55, 30.32], "cations'_offset_above_their_layer's_anions_A": [0.09, 0.13, 0.17, 0.12, 0.17, 0.12, 0.17, 0.12, 0.17, 0.12, 0.17, 0.12, 0.18, 0.11, 0.19, -0.08], "that_offset_in_the_bulk_A": [-0.16, -0.11, -0.16, -0.11, -0.16, -0.11, -0.16, -0.11, -0.16, -0.11, -0.16, -0.11, -0.16, -0.11, -0.16, -0.11], "states_at_the_Fermi_level_per_eV_and_cation": [0.079, 0.0053, 0.0062, 0.00011, 0.00038, 3.9e-06, 3.1e-05, 3.1e-07, 1.6e-05, 2.1e-07, 0.00015, 2.3e-06, 0.0019, 0.00012, 0.029, 0.019], "cations'_mean_Bader_charge_e": [2.66, 0.84, 2.84, 0.83, 2.84, 0.83, 2.84, 0.83, 2.84, 0.83, 2.84, 0.83, 2.84, 0.83, 2.81, 0.8]}, "r²SCAN+rVV10_interfaces": {"bottom": {"outermost_cations_to_the_electrode's_first_plane_A": 2.29, "that_plane's_buckling_A": 0.0, "outermost_non-metals'_heights_beyond_those_cations_A": {"O": [0.09, 0.09]}, "contacts_from_the_film_to_the_electrode": [{"pair": "O–Pd", "per_nm2": 12.7, "shortest_and_mean_A": [2.19, 2.19]}, {"pair": "Nb–Pd", "per_nm2": 25.4, "shortest_and_mean_A": [3.03, 3.03]}], "Bader_charge_of_the_electrode's_nearer_half_e_per_nm2": -0.01, "outermost_non-metals'_mean_Bader_charges_e": {"O": -1.17}, "search": "Of 4 structures relaxed on PET-MAD, no other was distinct and low enough to try in DFT."}, "top": {"outermost_cations_to_the_electrode's_first_plane_A": 2.57, "that_plane's_buckling_A": 0.38, "outermost_non-metals'_heights_beyond_those_cations_A": {"O": [0.08]}, "contacts_from_the_film_to_the_electrode": [{"pair": "O–Pd", "per_nm2": 6.3, "shortest_and_mean_A": [2.3, 2.3]}, {"pair": "K–Pd", "per_nm2": 31.7, "shortest_and_mean_A": [2.76, 3.49]}], "Bader_charge_of_the_electrode's_nearer_half_e_per_nm2": 0.28, "outermost_non-metals'_mean_Bader_charges_e": {"O": -1.12}, "search": "PET-MAD relaxed 4 structures, and DFT tried 2. In J/m² over the chosen one, as the mean of both polarities, they had 0.00, 0.31 in r²SCAN+rVV10, roughly, and 0.00, 0.26 on PET-MAD."}}, "r²SCAN+rVV10_structure": {"formula": "K8O24Nb8Pd10", "cell_A": [[3.97, 0.0, 0.0], [0.0, 3.97, 0.0], [0.0, 1.985, 42.801]], "atoms_x_y_z_A": "Pd 0.00 1.98 -6.12; Pd 1.98 0.00 -6.11; Pd 1.98 1.98 -4.24; Pd 0.00 0.00 -4.23; Pd 1.98 0.00 -2.29; Pd 0.00 1.98 -2.28; O 1.98 0.00 -0.09; O 0.00 1.98 -0.09; Nb 1.98 1.98 0.00; O 1.98 1.98 1.86; K 0.00 0.00 1.99; O 1.98 0.00 3.91; O 0.00 1.98 3.91; Nb 1.98 1.98 4.08; O 1.98 1.98 5.93; K 0.00 0.00 6.06; O 1.98 0.00 7.99; O 0.00 1.98 7.99; Nb 1.98 1.98 8.16; O 1.98 1.98 10.01; K 0.00 0.00 10.13; O 1.98 0.00 12.06; O 0.00 1.98 12.06; Nb 1.98 1.98 12.24; O 1.98 1.98 14.08; K 0.00 0.00 14.21; O 1.98 0.00 16.14; O 0.00 1.98 16.14; Nb 1.98 1.98 16.31; O 1.98 1.98 18.16; K 0.00 0.00 18.28; O 1.98 0.00 20.21; O 0.00 1.98 20.21; Nb 1.98 1.98 20.39; O 1.98 1.98 22.24; K 0.00 0.00 22.36; O 1.98 0.00 24.29; O 0.00 1.98 24.29; Nb 1.98 1.98 24.47; O 1.98 1.98 26.31; K 0.00 0.00 26.43; O 1.98 0.00 28.37; O 0.00 1.98 28.37; Nb 1.98 1.98 28.55; K 0.00 0.00 30.32; O 1.98 1.98 30.40; Pd 1.98 1.98 32.69; Pd 0.00 0.00 33.08; Pd 1.98 0.00 34.81; Pd 0.00 1.98 34.81"}}, "notes_on_the_results": {"doubts": ["With the film polarised upwards, in r²SCAN+rVV10 a band edge at a face is within 0.3 eV of the Fermi level or past it, so carriers may spill into the film and screen it more than they would with the true gap.", "With the film polarised downwards, it didn't keep its starting state throughout. Its polarisation reversed.", "With the film polarised downwards, in r²SCAN+rVV10 a band edge at a face is within 0.3 eV of the Fermi level or past it, so carriers may spill into the film and screen it more than they would with the true gap."]}, "run_times": ["r²SCAN+rVV10 relaxation of the film's bulk crystal in VASP (5 atoms): 540 s on 32 vCPUs (AMD EPYC).", "r²SCAN+rVV10, PBEsol, LDA, RPBE, TASK band edges of the film's bulk crystal in VASP (5 atoms): 44 s on 32 vCPUs (AMD EPYC).", "HSE06 band edges of the film's bulk crystal in VASP (5 atoms): 736 s on 32 vCPUs (AMD EPYC).", "r²SCAN+rVV10 Berry phases and PBEsol optical permittivity of the film's bulk crystal in VASP (5 atoms): 486 s on 32 vCPUs (AMD EPYC).", "r²SCAN+rVV10 relaxation of an electrode's bulk crystal in VASP (4 atoms): 240 s on 16 vCPUs (AMD EPYC).", "search for an interface's structure with the learned potential PET-MAD, 4 runs (27 to 28 atoms): 21 to 24 s each on 8 vCPUs (AMD EPYC, Intel Xeon).", "first relaxation of a capacitor with the learned potential PET-MAD, 4 runs (32 to 50 atoms): 12 to 19 s each on 8 vCPUs (AMD EPYC, Intel Xeon).", "r²SCAN+rVV10 relaxation of a capacitor in VASP, with steps from PET-MAD, 4 runs (32 to 50 atoms): 476 to 2,087 s each on 32 vCPUs (AMD EPYC, Intel Xeon).", "r²SCAN+rVV10 single point of a capacitor in VASP, with Bader charges by critic2, 2 runs (50 atoms): 490 to 525 s each on 32 vCPUs (AMD EPYC).", "PBEsol, LDA, RPBE single points of a capacitor in VASP, 2 runs (50 atoms): 634 to 643 s each on 32 vCPUs (AMD EPYC).", "PBEsol single point of a capacitor in VASP, 2 runs (50 atoms): 424 to 449 s each on 32 vCPUs (AMD EPYC).", "r²SCAN+rVV10 single point of a capacitor with spin in VASP, 2 runs (50 atoms): 938 to 1,287 s each on 32 vCPUs (AMD EPYC, Intel Xeon).", "TASK single point of a capacitor in VASP, 2 runs (50 atoms): 451 to 658 s each on 32 vCPUs (Intel Xeon).", "r²SCAN+rVV10 band edges and Berry phase of a crystal that repeats the film's middle in VASP, 2 runs (5 atoms): 97 to 98 s each on 32 vCPUs (AMD EPYC)."]}